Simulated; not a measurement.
{"formula": "LiV3I8", "space_group": "R-3m", "property": "electric field gradients and quadrupole couplings", "method": {"name": "r²SCAN+U+rVV10 (U = 1 eV on V)", "program": "dft", "known_error": "In our tests on 74 crystals, none a known magnet or with a U, 83 quadrupole couplings lay typically 10% from the measured ones, but small ones can be far off, and in four salts with nearly degenerate d orbitals Fe's Mössbauer splittings were mostly 1.6 to 3 times too large."}, "notes": ["The gradients are for atoms at rest. Vzz is the tensor's principal value of largest size. A coupling is the size of eQVzz/h, for the isotope's tabulated quadrupole moment Q (Stone, IAEA, INDC(NDS)-0833, 2021). A site's number counts its element's sites in the structure's order.", "Spin–orbit coupling is left out, which can move the gradients at and beside I. In our tests it moved some heavy elements' by next to nothing, and Bi's in Bi₂Se₃ by over half.", "The gradients are those of the magnetic state, whose order, uneven filling of the orbitals or slight distortion can give a site a gradient or an asymmetry that the structure's symmetry forbids. Where it makes a site's atoms differ, the largest is given. An NQR line leaves out the hyperfine field of that order, which would split it.", "The remaining notes are on the crystal's structure and ground state.", "r²SCAN+U+rVV10 can choose the wrong magnetic order, or give one to a crystal that really has none."], "caution": "Some of these results are doubtful; see the notes after them.", "values": {"sites": {"Li": {"Vzz_1e21_V_per_m2": -0.01}, "V": {"Vzz_1e21_V_per_m2": -1.59, "asymmetry": 0.22, "isotope": "51V", "quadrupole_coupling_size_MHz": 2.0, "highest_NQR_line_MHz": 0.426}, "I1": {"Vzz_1e21_V_per_m2": -6.76, "asymmetry": 0.0, "Vzz_axis": "along c", "isotope": "127I", "quadrupole_coupling_size_MHz": 112, "highest_NQR_line_MHz": 33.7}, "I2": {"Vzz_1e21_V_per_m2": -15.5, "asymmetry": 0.53, "Vzz_axis": "towards a neighbouring Li", "isotope": "127I", "quadrupole_coupling_size_MHz": 258, "highest_NQR_line_MHz": 73.9}}}, "structure": {"cell": {"a": 8.156, "c": 20.089}, "sites": [["Li", "3a", 0, 0, 0], ["V", "9e", 0.5, 0, 0], ["I", "6c", 0, 0, 0.2526], ["I", "18h", 0.162, 0.838, 0.5869]], "relaxed_in": "r²SCAN+U+rVV10 (U = 1 eV on V)", "starting_structure": "a guess, made by putting other elements into another crystal's structure, and relaxing or resizing it with learned potentials"}, "ground_state": {"method": "r²SCAN+U+rVV10", "program": "dft", "energy_above_hull_meV_per_atom": 4, "magnetic_order": "ferromagnetic"}, "notes_on_the_results": {"notes": ["By Löwdin's projections, I1's p orbital along the axis of Vzz holds 1.82 electrons, and the two across it 1.77 each on average; I2's p orbital along the axis of Vzz holds 1.87 electrons, and the two across it 1.77 each on average. These counts move charge from anions to cations, so they compare only between sites with like neighbours, and to about 0.03 electron. In our tests an imbalance of under 0.2 electron followed the gradient poorly.", "At Li and V, a coarser mesh of k-points may change the gradient by up to a quarter, or by 0.04 × 10²¹ V/m² where it is small.", "At Li the asymmetry comes out as 0.00, and 7Li's coupling and highest NQR line as 0.011 and 0.006 MHz. Only Vzz is given as a value, and it shows only that the gradient is near zero, since in a metal so small a one may be mostly the k-mesh's noise.", "The remaining notes are on the crystal's structure and ground state.", "The electrons with a U may settle in several states, and this is the lowest that a search found in this cell.", "The ground state's Fermi level lies about 0.2 eV below a gap of about 1.9 eV, with 1 hole between them for every 12 atoms.", "The crystal comes out as a metal with its U, which suits insulators: a U favours moments, and an order of charges or orbitals that would open a gap can be missed."]}, "run_times": {"this_property": ["r²SCAN+U+rVV10 single point with electric field gradients, 2 runs (12 atoms, spin-polarised): 22 s (6×6×6 k-mesh) and 64 s (8×8×8 k-mesh) on 16 vCPUs.", "r²SCAN+U+rVV10 single point (12 atoms, 400 k-points, spin-polarised): 35 s on 16 vCPUs (AMD EPYC).", "Together these used 32 vCPU-minutes."]}}